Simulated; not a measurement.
{"formula": "CrFe2Ni", "space_group": "Cmm2", "property": "optical response and colour of a metal", "method": {"name": "r²SCAN", "program": "dft", "known_error": "In our tests on 21 metals, its reflectance near 633 nm missed the measured one by 4 percentage points in the median, but by 19 to 28 in copper, TiN and AuAl₂, and in an earlier test by 38 in VN."}, "notes": ["The spectrum is that of independent particles, without local fields or spin–orbit coupling. The free electrons' damping isn't calculated, but taken as 0.1 eV. The transitions between bands are smeared by 0.1 eV, and their lifetimes, which would smooth peaks and dips, are left out.", "A reflectance is a flat surface's at normal incidence, and the colour is that of its mirror reflection in daylight. They and ε are means over polarisations. The film is free-standing and has that mean ε, and the sunlight is AM1.5G. The sphere is far smaller than the wavelength, and a value for a range is a mean over photon energy.", "These are the figures of the magnetic order that is given, and can change much with that order. The plasma energy and colour can be far off if the moments are false.", "The lowest plasmon is taken as the first energy at which ε₁ rises through zero with an ε₂ under 2, or under 5 if that zero is sharp. The strongest peak of energy loss can lie far higher. Over 8 eV ε₁ often grazes zero, so the plasmon can be many eV wide, and another zero could have counted. Its energy hasn't been tested against measurement.", "The remaining notes are on the crystal's structure and ground state.", "r²SCAN puts the magnetic metals Cr, Fe and Co too low in energy beside many of their compounds, so one that has been made can seem unstable, most of all where that element is among its competing phases.", "r²SCAN can give a metal moments that are too large, or that the real one lacks, and can choose the wrong order."], "caution": "The crystal's structure or ground state is in some doubt; see the notes after the results.", "values": {"unscreened_plasma_energy_of_free_electrons_eV": 4.78, "least_unscreened_plasma_energy_over_polarisations_eV": 3.85, "polarisation_of_plasmon_and_onset": "along b", "lowest_plasmon_eV": 12.42, "interband_onset_eV": null, "reflectance_percent": {"450 nm": 60, "550 nm": 61, "633 nm": 64, "650 nm": 64}, "permittivity_at_633_nm": {"ε1": -4.9, "ε2": 31}, "interband_ε2": {"0.5 eV": 85, "0.75 eV": 62, "1 eV": 47, "1.25 eV": 37, "1.5 eV": 33, "2 eV": 30, "3 eV": 21, "5 eV": 6.8}, "plasmonic_quality_−ε1/ε2_at_633_nm": 0.16, "colour_CIELAB": {"L*": 83, "a*": 1, "b*": 1, "C*": 1}, "sunlight_absorbed_by_an_opaque_piece_percent": 35, "daylight_through_a_10_nm_film_percent": 15, "width_of_hyperbolic_range_eV": 0.0, "absorption_of_a_small_sphere_in_water_um2_per_um3": {"400 to 700 nm": 10, "700 to 1350 nm": 3.8}, "mean_interband_ε2_from_800_to_2500_nm": 50}, "structure": {"cell": {"a": 3.014, "b": 3.829, "c": 7.829}, "sites": [["Cr", "2a", 0, 0, 0], ["Fe", "2a", 0, 0, 0.488], ["Fe", "2b", 0, 0.5, 0.743], ["Ni", "2b", 0, 0.5, 0.2421]], "relaxed_in": "r²SCAN", "starting_structure": "a calculated one from the Alexandria database"}, "ground_state": {"method": "r²SCAN", "program": "dft", "energy_above_hull_meV_per_atom": 189, "magnetic_order": "ferrimagnetic"}, "notes_on_the_results": {"notes": ["The free electrons' plasma energy is 4.78 eV (5.1 along a, 5.3 along b and 3.8 along c). The plasmon is given for light polarised along b, where the crystal conducts best. That polarisation's ε₁ first rises through zero at 10.24 eV, but with an ε₂ of 2.1 that is too damped to count as a plasmon. With such a loss a zero counts only if its width is under a fifth of its energy, and this one's width is 7.21 eV. The lowest zero that is sharp, or has little loss, is the plasmon at 12.42 eV.", "Up to 8 eV, the mean ε₂ of the transitions between bands has a local peak of 5.1 at 7.5 eV. For light polarised along b, the ε₂ of the transitions between bands is already over 1 at 0.3 eV, the lowest energy that is looked at, so no onset is given. A clear window, in which it stays under 1 just above the plasmon, is looked for only where the plasmon lies under 5 eV.", "At 633 nm, depending on the polarisation, it reflects 65% along a, 64% along b and 61% along c, a contrast of 4 points.", "The absorption of a small sphere of it in water has no strong, clear peak between 0.5 and 5 eV, but rises to 67 μm² per μm³ by 5 eV. The sphere's plasmon needs ε₁ near −3.5 and a small ε₂.", "From 1.50 eV to 1.78 eV, ε₁ is negative for one polarisation and positive for another. But to count as hyperbolic it has to be larger in size than ε₂ in both, and no such range is 0.05 eV wide. Within that stretch it comes nearest at 1.64 eV, where ε is 2.6 + 35i along a, −5.9 + 37i along b and 2.3 + 34i along c.", "The remaining notes are on the crystal's structure and ground state.", "Another structure of this formula, one from Alexandria in space group I4/mmm, lies 99 meV per atom below the crystal."]}, "run_times": {"this_property": ["r²SCAN single point with independent-particle optics (4 atoms, 4,608 k-points, 2,304-point k-mesh for the optics, 73 bands, k·p interpolation between the k-points, spin-polarised): 2.9 min on 16 vCPUs (Intel Xeon)."]}}